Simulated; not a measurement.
{"formula": "Sr2Pd4AuAs3", "space_group": "P-4m2", "property": "electric field gradients and quadrupole couplings", "method": {"name": "r²SCAN", "program": "dft", "known_error": "These runs use's own PAW data, which differ from the ground state's."}, "notes": ["The gradients are for atoms at rest. Vzz is the tensor's principal value of largest size. A coupling is the size of eQVzz/h, for the isotope's tabulated quadrupole moment Q (Stone, IAEA, INDC(NDS)-0833, 2021). A site's number counts its element's sites in the structure's order.", "Spin–orbit coupling is left out, which can move the gradients at and beside Au. In our tests it moved some heavy elements' by next to nothing, and Bi's in Bi₂Se₃ by over half."], "caution": "Some of these results are doubtful; see the notes after them.", "values": {"sites": {"Sr": {"Vzz_1e21_V_per_m2": 0.37, "asymmetry": 0.52, "isotope": "87Sr", "quadrupole_coupling_size_MHz": 2.73, "highest_NQR_line_MHz": 0.445}, "Pd1": {"Vzz_1e21_V_per_m2": null}, "Pd2": {"Vzz_1e21_V_per_m2": null}, "Pd3": {"Vzz_1e21_V_per_m2": null}, "Au": {"Vzz_1e21_V_per_m2": 10.6, "asymmetry": 0.0, "Vzz_axis": "along c", "isotope": "197Au", "quadrupole_coupling_size_MHz": 140, "highest_NQR_line_MHz": 70.2}, "As1": {"Vzz_1e21_V_per_m2": -9.39, "asymmetry": 0.0, "isotope": "75As", "quadrupole_coupling_size_MHz": 70.6, "highest_NQR_line_MHz": 35.3}, "As2": {"Vzz_1e21_V_per_m2": -0.51, "asymmetry": 0.28, "isotope": "75As", "quadrupole_coupling_size_MHz": 3.84, "highest_NQR_line_MHz": 1.94}}}, "structure": {"cell": {"a": 4.478, "c": 10.116}, "sites": [["Sr", "2g", 0, 0.5, 0.253], ["Pd", "1a", 0, 0, 0], ["Pd", "1b", 0.5, 0.5, 0], ["Pd", "2g", 0, 0.5, 0.6371], ["Au", "1c", 0.5, 0.5, 0.5], ["As", "1d", 0, 0, 0.5], ["As", "2g", 0, 0.5, 0.8775]], "relaxed_in": "r²SCAN", "starting_structure": "a calculated one from the Alexandria database"}, "ground_state": {"method": "r²SCAN", "program": "dft", "energy_above_hull_meV_per_atom": 68, "magnetic_order": "none"}, "notes_on_the_results": {"notes": ["In 10²¹ V/m², Vzz comes out as +3.65 (asymmetry 0.00) at Pd1, +4.6 (asymmetry 0.00) at Pd2 and +3.79 (asymmetry 0.68) at Pd3. That isn't given as a value, since it's what is left of large parts that cancel, on which our codes have disagreed.", "By Löwdin's projections in the DFT code, Au's d orbitals hold 9.74 electrons, and dxy + dx²−y² − (dxz + dyz)/2 − dz² is +0.01, with z along the axis of Vzz. These counts move charge from anions to cations, so they compare only between sites with like neighbours, and to about 0.03 electron. A positive imbalance makes Vzz more positive, but uneven p orbitals, which aren't counted, often outweigh it.", "The gradient at Au is less sure than the known error says. Those of linear gold(I) were 11 to 38% too small, and those of square-planar gold(III) up to 1.9 mm/s off, most of all where the measured one is near zero.", "At Sr, As1 and As2, a coarser mesh of k-points may change the gradient by up to a quarter, or by 0.04 × 10²¹ V/m² where it is small."]}, "run_times": {"this_property": ["r²SCAN single point with electric field gradients (10 atoms, 1,960 k-points): 3.8 min on 4 vCPUs (Intel Xeon).", "r²SCAN single point with electric field gradients on a coarser k-mesh as a check (10 atoms, 968 k-points): 59 s on 4 vCPUs (Intel Xeon).", "r²SCAN single point (10 atoms, 432 k-points): 52 s on 4 vCPUs (AMD EPYC).", "Together these used 22 vCPU-minutes."]}}